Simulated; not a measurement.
{"property": "XPS core-level shifts at a defect", "host": "monoclinic HfO₂", "formula": "HfO2", "space_group": "P2_1/c", "defect": "Tc on a site of Hf", "symbol": "Tc_Hf(+3)", "charge": 3, "series": ["Core-level shifts of the host's atoms around a guest on a site of Hf in monoclinic HfO₂"], "method": "Every value is calculated by DFT, and not measured, in the plane-wave PAW program VASP 6.6.1. The cell has 144 sites, on a lattice from r²SCAN in our DFT code, with one mean-value k-point, a cutoff of 410 eV and the PAW files Hf_sv_GW, O and Tc_pv. The start is the lowest state of this charge in an earlier search of many sites, shapes and spins, in r²SCAN and HSE06. Its relaxation is in the meta-GGA r²SCAN, as a closed shell. That state's bonds, charges and core levels are used to choose at most three atoms, within 5.5 Å of the defect. On that structure, r²SCAN, the screened hybrid HSE06 and the GGA PBEsol give each one's binding energy as the difference of two total energies (ΔSCF), without and with a whole core hole. Its electron leaves the cell, the valence electrons relax, and the atoms and the other core electrons are held. The hole has no spin, and there is no spin–orbit coupling. Such an energy holds a constant of the PAW file, so only its shift is given, from a reference in the same supercell. Our own code aligns each cell with the perfect one by its far atoms' core levels, and takes out the potential of a charged defect's images, as Kumagai and Oba's point charges (Phys. Rev. B 89, 195205) in the crystal's calculated static permittivity. Bader charges are from critic2, with the smooth valence density summed in the whole density's basins, so they can differ from all-electron ones. The warm-ups start from neutral atoms' density, which in a charged cell draws a harmless warning from VASP's mixer (BRMIX).", "definitions": "A positive shift is to a higher binding energy. It's that between two peaks of one sample, with one Fermi level, in the limit of few defects. A defect that moves the Fermi level also moves all the peaks together, which isn't counted. A charged defect's own potential is counted, with no screening by free carriers or by a nearby defect of the other sign. The initial-state part is from the Kohn–Sham core level in the ground state, and the screening part is the rest, which is negative where the electrons screen the hole better than at the reference. The final state is the one that an SCF with a closed shell reached, and there are no satellites, widths or intensities. Few atoms lie beside a dilute defect, so a shift doesn't show that its peak could be seen. A small v is a vacancy.", "lab_check": "This method missed its lab check, whose mark was a mean miss of 25%. On 36 shifts of a host's atom with one or two known bonds changed, r²SCAN's mean miss was 0.63 eV, or 56% of the measured shifts' mean size (59% in HSE06 and 52% in PBEsol). Of the 34 that were measured at 0.3 eV or more, it gave 33 the right sign and 1 almost no shift, but it gave the smaller shift of Si–H in silicon the wrong sign. All are lines of O, C, Si, Ge or As, so no metal's line was checked, and none was measured at a lone defect in a bulk crystal. They are of the same bond at a surface, at an interface or in a film, where its strain, screening and charge differ. Our shift was too large in 13 of the 14 where our defect was charged (mostly O–H), and too small in 15 of the 22 where it was neutral. On 6 shifts between two forms of a guest, mostly in heavily doped or implanted samples, r²SCAN's mean miss was 2.55 eV (89%), with every sign right. Most of that miss is from two shifts in SiO₂ between forms of opposite charge, which it made about 2.5 times too large.", "known_error": "In our tests in r²SCAN, a cell about twice as large moved 35 shifts at 16 charged defects by a mean 0.02 eV (1.5% of their mean size) and at most 0.08, and 12 shifts at 6 neutral ones by a mean 0.04 eV (6%) and at most 0.15, at a deep defect in silicon. A cutoff of 600 eV with harder PAW files for the light elements moved 20 shifts by a mean 0.01 eV (0.7%). Like atoms' core levels in the perfect cells differ by up to 0.04 eV, and mostly by under 0.01, so a shift of under 0.1 eV means little. Searching 47 defects again, with three times the random moves, found a state that was over 0.1 eV lower at 5 of their 154 stable charges (3%), all in oxides.", "notes": ["Tc's own line isn't given, as this defect is the reference for Tc's other forms in this crystal.", "In our tests on a few gas molecules, this PAW file for Hf, with its frozen core, made Hf 4f shifts from the HfO₂ molecule's line about 0.3 eV (19%) larger than all-electron ΔSCF's in PySCF."], "lines": [{"line": "O 1s", "atom": "O2", "which": "the O whose bonds the defect changes most, or one of several such, which is on or near a site of its own, 1.8 Å from the nearest part of the defect", "neighbours_in_r²SCAN": "1 Tc at 1.80 Å and 2 Hf at 2.27 to 2.32 Å", "Bader_charge_in_r²SCAN_e": -0.96, "against": "the line of O on the same kind of site in the perfect crystal", "note": "With the hole the lowest empty level lies only 0.06 eV in r²SCAN and 0.05 eV in PBEsol above the highest filled one, at this k-point. So some charge may have fallen towards that hole, or another final state may lie close by, and this shift is less sure.", "shift_eV": {"r²SCAN": 1.84, "HSE06": 2.06, "PBEsol": 1.71}, "shift_from_the_mean_line_of_all_its_sites_eV": {"r²SCAN": 1.59, "HSE06": 1.8, "PBEsol": 1.48}, "agreement_between_methods": "The three methods agree on the sign. They span 0.35 eV, or 19% of their mean size.", "parts_in_r²SCAN_eV": {"initial_state": 2.94, "screening": -1.1}, "alignment_and_images_included_in_r²SCAN_eV": 0.53, "reference_sites_in_r²SCAN": [{"share": 0.5, "neighbours": "4 Hf at 2.14 to 2.25 Å", "Bader_charge_e": -1.35, "shift_from_the_mean_eV": 0.24}, {"is_this_atom's": true, "share": 0.5, "neighbours": "3 Hf at 2.04 to 2.14 Å", "Bader_charge_e": -1.29, "shift_from_the_mean_eV": -0.24}]}, {"line": "Hf 4f", "atom": "Hf17", "which": "of the Hf at and around the defect, the one with the largest initial-state shift, which is on or near a site of its own, 4.0 Å from the nearest part of the defect", "neighbours_in_r²SCAN": "7 O at 2.03 to 2.32 Å", "Bader_charge_in_r²SCAN_e": 2.66, "against": "the line of Hf in the perfect crystal", "shift_eV": {"r²SCAN": 0.77, "HSE06": 0.81, "PBEsol": 0.75}, "agreement_between_methods": "The three methods agree on the sign. They span 0.06 eV, or 8% of their mean size.", "parts_in_r²SCAN_eV": {"initial_state": 0.79, "screening": -0.02}, "alignment_and_images_included_in_r²SCAN_eV": 0.5, "reference_sites_in_r²SCAN": [{"neighbours": "7 O at 2.04 to 2.25 Å", "Bader_charge_e": 2.65}]}], "structure_in_r²SCAN": {"shape": "One Tc lies on a 7-fold site of Hf, with 7 O at 1.80 to 2.26 Å.", "largest_force_eV_per_Å": 0.04, "triplet_above_the_closed_shell_at_this_structure_and_k_point_eV": 0.99, "nearest_and_most_shifted_atoms": {"columns": "atom, x, y and z (Å from the defect's middle), Bader charge (e), and initial-state shift (eV; Hf 4f and O 1s) from its own site in the perfect crystal, or for one of the defect's own atoms from its reference", "rows": ["Tc1 0.000 0.000 0.000 +2.61 –", "O2 1.058 -1.328 -0.610 -0.96 +2.94", "O3 1.472 1.039 0.260 -0.96 +2.60", "O4 -0.613 1.321 -1.197 -1.06 +2.20", "O5 -1.465 -0.953 0.837 -1.11 +1.95", "O6 0.638 -0.543 1.830 -1.12 +1.64", "O7 -1.101 -0.998 -1.610 -1.22 +1.17", "O8 -1.074 1.564 1.227 -1.26 +0.73", "Hf9 2.455 0.471 2.247 +2.66 +0.75", "Hf10 0.384 -2.155 -2.666 +2.65 +0.63", "Hf11 -0.455 -2.156 2.666 +2.66 +0.66", "Hf12 -2.274 -2.575 -0.461 +2.65 +0.53", "Hf13 -2.264 2.646 -0.365 +2.66 +0.54", "Hf14 -2.699 0.519 2.223 +2.65 +0.45", "Hf15 -1.844 0.451 -3.061 +2.66 +0.57", "O16 -3.429 1.154 0.342 -1.28 +0.51", "Hf17 2.917 2.702 -0.471 +2.66 +0.79", "O18 3.859 1.601 1.173 -1.34 +0.81"]}, "primitive_cell_Å": ["5.1136 0.0000 -0.0068", "0.0000 5.1816 0.0000", "-0.8647 0.0000 5.2237"], "supercell_matrix": [[-1, 2, -1], [1, 2, 1], [2, -1, -1]], "nearest_image_Å": 12.4}, "run_times": ["r²SCAN relaxation in VASP, with core levels and a triplet's single point (144 atoms): 882 s on 16 vCPUs (Intel Xeon).", "r²SCAN relaxation of the perfect cell in VASP, with core levels and Bader charges (144 atoms): 341 s on 16 vCPUs (AMD EPYC).", "r²SCAN single point in VASP, and its Bader charges in critic2, 2 runs (144 atoms): 274 to 305 s each on 16 vCPUs (AMD EPYC).", "r²SCAN single points without a core hole and with each, in VASP, from a semilocal warm-up, 3 runs (144 atoms): 580 to 891 s each on 16 vCPUs (AMD EPYC).", "HSE06 single point without a core hole, in VASP, from a semilocal warm-up, 2 runs (144 atoms): 1,096 to 2,526 s each on 16 vCPUs (Intel Xeon).", "HSE06 single point with a core hole, in VASP, from a semilocal warm-up, 5 runs (144 atoms): 1,254 to 1,834 s each on 16 vCPUs (AMD EPYC, Intel Xeon).", "PBEsol single points without a core hole and with each, in VASP, from a semilocal warm-up, 3 runs (144 atoms): 370 to 771 s each on 16 vCPUs (AMD EPYC).", "PBEsol single point without a core hole, in VASP, from a semilocal warm-up (144 atoms): 222 s on 16 vCPUs (AMD EPYC)."]}